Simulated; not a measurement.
{"material": "amorphous SiO₂/largely crystalline HfO₂ with an oxide layer of 50% Ag and 50% Y, at 10.9×10¹⁴ cations/cm²", "family": "thinner and thicker dipole layers between amorphous silica and largely crystalline hafnia", "design": {"dopant": "Ag", "codopant": "Y", "share": 50, "cations": 12}, "added_cations_1e14_per_cm2": {"Ag": 5.44, "Y": 5.44}, "method": "Learned potentials made this structure. NEP89 quenched the two films, and PET-MAD relaxed them, and then, with every mass set to 25 u, melted the middle of the stack at 5000 K, held it at 3200 K for 4.5 ps, cooled it to 1400 K in 9 ps and then to 100 K, and relaxed it. r²SCAN at 500 eV (PAW, Γ point, dipole correction) then relaxed it for up to 12 steps, towards 0.12 eV/Å. Atoms tagged 0 stayed where the potentials put them, and those tagged 2 moved as one body. The undoped stacks' and crystalline oxides' values were calculated beforehand in the DFT code, with the same PAW files. A threshold shift is the vacuum step of a blank, which is the same stack with a layer of HfO₂, less this stack's. The blank's layer has as many cations as this one. What HSE06 adds to the blank is taken from a blank with eight. No cell was tested for whether bonds still join the silica to the hafnia.", "check_against_measurements": "At this dose the method failed its check. With La, Al and Y, mean shifts from the blank were 0.37 V off, where predicting no shift gives 0.29, though the three came out in the measured order. From the stack with no layer, which wasn't the check's zero, they were 0.20 V off. The measured values were interpolated or scaled from other doses, and the other elements and quantities are unchecked at this one. No measured shift was compared for Ag. Measured with Y alone, in other stacks: −0.14 V for 0.1 nm of its oxide, and −0.22 V for 0.7 nm (Zheng et al., IEEE Transactions on Electron Devices, 2022).", "limits": "There is no silicon channel, gate metal or fixed charge, and the layer was put at the interface by hand. The potentials have no explicit long-range electrostatics. PET-MAD's energies favour large dipoles more than r²SCAN's do, so it probably exaggerates differences between layers. The slab's free faces can set its gap. The melt's height is fixed by an assumed volume for each oxide, which the added thickness mostly repeats.", "note": "This is one small glass. Its step scatters from glass to glass by 0.6 to 1.2 V, depending on the layer, so only the mean of many is a prediction. A state's shares are as the DFT code divides it among the atoms, and another division would give other shares.", "zero_of_the_shifts": "The blank only adds HfO₂ to HfO₂, which should shift nothing, yet its vacuum step lies 0.41 ± 0.05 V from that of the stack with no layer, for an unknown cause. So the zero of these shifts is unsure by about that much, and those from the blank were mostly more negative than the measured ones.", "threshold_shift_of_all_cells_V": {"mean": -1.019, "standard_error": 0.088, "cells": 117, "mean_from_the_stack_with_no_layer": -0.579}, "r2SCAN": {"vacuum_step_hafnia_less_silica_eV": -0.225, "slab_gap_eV": 2.299, "highest_filled_state_shares": {"Si": 0.0, "O": 0.4, "Hf": 0.03, "Y": 0.0, "Ag": 0.56}, "lowest_empty_state_shares": {"Si": 0.04, "O": 0.39, "Hf": 0.0, "Y": 0.01, "Ag": 0.55}, "threshold_shift_V": -1.09, "largest_force_left_eV_per_angstrom": 0.654, "dopants": {"Ag": {"effective_coordination_number": 2.72, "oxygen_bond_angstrom": 2.255, "share_of_its_oxygens_on_Si": 0.62, "share_of_its_oxygens_on_Hf": 0.38}, "Y": {"effective_coordination_number": 5.17, "oxygen_bond_angstrom": 2.256, "share_of_its_oxygens_on_Si": 0.23, "share_of_its_oxygens_on_Hf": 0.85}}, "Si_O_Si_bridges": 43, "oxygens_on_one_Si": 10, "O_O_bonds": 0}, "structure_from_the_learned_potentials": {"cell_angstrom": [10.5, 10.5, 30.0], "elements": "Si Si Si Si O Si O O O O O O O O Si O Si O O O O Si Si O Si O Si Si O Si O Si O O Si O O Si Si O Si O O O Si O Si O O O O O O O O Si O O O Si O O O O O O Si O O O Si O O O O Hf Hf Hf O O Hf O Hf O Hf O O Hf O O Hf Hf O O Hf Hf O O Hf Hf O O O O Hf O O Hf O Hf O O Hf O O O O O O O Hf O O O O Hf Hf O O O O O Hf Hf O O O O O O O O Hf Hf O O Y Y Ag Y Ag O Y Y O O O Ag Ag O O O O O Ag Y O Ag", "tags": "101101010100101010011001100100000010100100011100110111110010110101011110122222222111122111122121111111221112212121212212111211212211122212122222111111111111111111111111", "positions_angstrom": [[5.943, 1.237, 10.844], [0.029, 0.477, 6.293], [3.395, 2.199, 11.606], [1.39, 0.96, 9.891], [0.359, 4.674, 5.653], [10.356, 3.516, 10.716], [9.82, 3.483, 7.676], [9.583, 10.297, 12.471], [0.684, 6.24, 7.863], [7.281, 0.828, 11.605], [0.181, 1.954, 5.641], [3.672, 9.9, 7.945], [10.311, 7.298, 10.239], [10.15, 7.222, 5.664], [4.896, 3.709, 9.544], [7.643, 7.976, 5.742], [10.407, 6.083, 9.266], [6.54, 6.491, 7.54], [8.519, 3.264, 5.373], [5.412, 0.128, 9.78], [2.456, 8.05, 13.139], [5.299, 6.483, 8.552], [2.772, 0.63, 7.343], [2.652, 2.846, 12.847], [8.285, 9.999, 11.583], [7.267, 3.893, 7.595], [9.726, 9.904, 8.814], [3.085, 6.558, 13.607], [4.418, 3.445, 8.044], [9.18, 8.419, 6.169], [9.658, 9.838, 5.493], [4.358, 3.107, 6.474], [4.987, 6.878, 5.462], [2.139, 1.494, 8.571], [1.447, 3.827, 13.338], [1.559, 10.446, 6.501], [4.789, 9.452, 13.332], [0.732, 6.16, 6.233], [6.57, 6.749, 5.952], [5.255, 8.009, 9.114], [3.713, 6.039, 6.124], [9.44, 8.628, 7.788], [3.912, 6.239, 7.728], [6.082, 2.671, 10.011], [4.432, 9.39, 9.396], [4.389, 6.865, 12.584], [8.556, 4.02, 8.55], [9.779, 0.637, 7.737], [4.833, 1.579, 11.986], [8.562, 3.535, 15.622], [2.232, 6.563, 5.732], [0.302, 2.035, 10.342], [5.432, 5.266, 9.645], [7.487, 8.65, 11.979], [8.758, 3.448, 10.124], [7.078, 3.357, 14.938], [7.074, 5.351, 5.302], [8.817, 5.601, 8.873], [0.131, 3.74, 12.308], [9.993, 3.36, 6.064], [0.565, 4.727, 9.947], [2.51, 0.948, 11.056], [3.708, 4.437, 5.776], [0.689, 10.029, 9.584], [3.584, 1.677, 6.385], [2.08, 5.332, 13.276], [7.146, 3.866, 5.97], [3.639, 3.394, 10.516], [3.68, 8.964, 10.818], [8.6, 9.937, 9.94], [3.93, 8.507, 12.392], [5.812, 2.971, 5.74], [7.375, 2.534, 18.086], [0.562, 6.777, 24.645], [7.565, 6.777, 24.638], [4.065, 0.158, 23.168], [5.814, 2.823, 24.268], [7.564, 0.16, 23.169], [5.814, 4.293, 22.876], [9.317, 6.822, 22.683], [9.314, 2.822, 24.275], [4.052, 0.491, 21.096], [0.512, 9.685, 18.131], [6.936, 1.764, 14.684], [7.808, 8.453, 17.41], [5.816, 6.821, 22.682], [9.315, 4.294, 22.884], [5.34, 2.336, 17.592], [7.697, 6.68, 16.458], [2.218, 3.297, 19.931], [9.153, 1.313, 20.556], [7.565, 5.408, 23.165], [7.56, 3.97, 24.696], [7.897, 8.01, 19.373], [0.565, 5.41, 23.171], [7.688, 4.147, 19.538], [7.784, 5.572, 20.992], [0.371, 8.267, 19.849], [2.378, 6.763, 16.867], [2.372, 1.398, 20.487], [6.035, 4.852, 18.593], [0.853, 6.135, 15.879], [2.311, 1.574, 22.686], [2.313, 9.546, 22.884], [0.607, 4.37, 19.371], [2.368, 0.473, 18.695], [3.597, 3.407, 17.467], [0.562, 0.16, 23.171], [5.816, 1.57, 22.685], [4.161, 9.612, 18.07], [2.311, 6.824, 22.687], [3.941, 8.51, 19.657], [4.064, 5.409, 23.167], [4.86, 2.782, 19.629], [4.066, 6.775, 24.641], [0.584, 0.62, 21.014], [9.313, 9.545, 22.879], [4.065, 3.968, 24.694], [7.692, 10.171, 16.339], [5.815, 9.542, 22.878], [5.885, 1.292, 20.575], [3.879, 5.595, 20.916], [9.458, 0.397, 18.786], [0.564, 1.528, 24.646], [2.302, 8.689, 17.329], [9.293, 6.96, 20.406], [2.314, 2.822, 24.271], [4.419, 0.867, 16.443], [7.563, 9.219, 24.696], [0.561, 9.22, 24.696], [1.933, 5.832, 18.706], [4.112, 6.196, 17.759], [4.001, 4.672, 19.169], [2.313, 8.073, 24.272], [4.065, 9.217, 24.695], [0.564, 3.97, 24.698], [0.367, 3.593, 17.496], [7.564, 1.528, 24.645], [9.644, 3.134, 19.937], [4.064, 1.526, 24.64], [2.314, 4.295, 22.882], [9.314, 1.573, 22.689], [5.815, 8.071, 24.268], [9.313, 8.072, 24.269], [7.387, 2.661, 20.809], [5.888, 3.711, 16.028], [5.662, 5.892, 16.414], [5.843, 10.368, 15.085], [10.346, 1.307, 13.795], [1.885, 2.282, 16.629], [7.888, 7.198, 10.351], [3.626, 6.48, 15.14], [2.33, 7.275, 20.498], [9.575, 5.295, 16.527], [9.303, 5.519, 18.817], [5.546, 8.64, 16.896], [9.787, 8.444, 17.244], [5.913, 7.766, 20.554], [0.488, 8.526, 11.981], [5.566, 0.449, 18.74], [6.858, 4.535, 13.813], [0.442, 0.64, 16.607], [7.543, 0.143, 21.046], [0.468, 5.693, 20.991], [6.933, 6.689, 12.933], [8.849, 1.473, 16.818], [1.016, 3.149, 14.723], [7.509, 4.033, 11.881]]}, "structure_after_r2SCAN": {"cell_angstrom": [10.5, 10.5, 30.0], "elements": "Si Si Si Si O Si O O O O O O O O Si O Si O O O O Si Si O Si O Si Si O Si O Si O O Si O O Si Si O Si O O O Si O Si O O O O O O O O Si O O O Si O O O O O O Si O O O Si O O O O Hf Hf Hf O O Hf O Hf O Hf O O Hf O O Hf Hf O O Hf Hf O O Hf Hf O O O O Hf O O Hf O Hf O O Hf O O O O O O O Hf O O O O Hf Hf O O O O O Hf Hf O O O O O O O O Hf Hf O O Y Y Ag Y Ag O Y Y O O O Ag Ag O O O O O Ag Y O Ag", "tags": "101101010100101010011001100100000010100100011100110111110010110101011110122222222111122111122121111111221112212121212212111211212211122212122222111111111111111111111111", "positions_angstrom": [[5.782, 1.297, 10.904], [0.029, 0.477, 6.293], [3.233, 2.348, 11.635], [1.351, 0.95, 9.882], [0.359, 4.674, 5.653], [10.234, 3.446, 10.633], [9.82, 3.483, 7.676], [9.339, 10.029, 12.389], [0.684, 6.24, 7.863], [7.14, 0.868, 11.629], [0.181, 1.954, 5.641], [3.672, 9.9, 7.945], [10.319, 7.244, 10.262], [10.15, 7.222, 5.664], [4.818, 3.741, 9.558], [7.643, 7.976, 5.742], [10.414, 6.042, 9.265], [6.54, 6.491, 7.54], [8.519, 3.264, 5.373], [5.276, 0.151, 9.873], [1.814, 8.307, 12.687], [5.299, 6.483, 8.552], [2.772, 0.63, 7.343], [2.391, 3.028, 12.805], [8.044, 9.983, 11.458], [7.267, 3.893, 7.595], [9.726, 9.904, 8.814], [2.405, 6.879, 13.294], [4.418, 3.445, 8.044], [9.18, 8.419, 6.169], [9.658, 9.838, 5.493], [4.358, 3.107, 6.474], [4.987, 6.878, 5.462], [2.139, 1.494, 8.571], [1.143, 4.034, 13.174], [1.559, 10.446, 6.501], [4.065, 9.791, 13.122], [0.732, 6.16, 6.233], [6.57, 6.749, 5.952], [5.235, 8.014, 9.121], [3.713, 6.039, 6.124], [9.44, 8.628, 7.788], [3.912, 6.239, 7.728], [5.966, 2.687, 10.043], [4.384, 9.39, 9.357], [3.865, 7.181, 12.558], [8.556, 4.02, 8.55], [9.779, 0.637, 7.737], [4.686, 1.729, 12.059], [7.423, 4.485, 15.134], [2.232, 6.563, 5.732], [0.191, 1.982, 10.248], [5.4, 5.278, 9.648], [7.058, 8.724, 11.681], [8.651, 3.41, 10.08], [5.934, 4.189, 14.526], [7.074, 5.351, 5.302], [8.817, 5.601, 8.873], [-0.153, 3.712, 12.204], [9.993, 3.36, 6.064], [0.512, 4.637, 9.885], [2.416, 1.05, 11.089], [3.708, 4.437, 5.776], [0.674, 10.009, 9.58], [3.584, 1.677, 6.385], [1.646, 5.551, 12.818], [7.146, 3.866, 5.97], [3.526, 3.476, 10.494], [3.374, 9.01, 10.572], [8.521, 9.993, 9.866], [3.35, 8.755, 12.176], [5.812, 2.971, 5.74], [6.168, 3.416, 17.562], [-0.78, 7.633, 24.142], [6.223, 7.633, 24.135], [2.723, 1.014, 22.664], [4.472, 3.679, 23.765], [6.222, 1.016, 22.666], [4.472, 5.149, 22.372], [7.974, 7.678, 22.179], [7.971, 3.678, 23.771], [2.722, 1.381, 20.591], [-0.735, 10.435, 17.75], [5.784, 2.574, 14.741], [6.662, 9.263, 16.953], [4.474, 7.677, 22.179], [7.973, 5.15, 22.381], [4.172, 3.184, 17.002], [6.527, 7.533, 15.961], [0.934, 4.036, 19.253], [7.828, 2.121, 20.046], [6.223, 6.264, 22.662], [6.218, 4.826, 24.192], [6.671, 8.865, 18.934], [-0.777, 6.266, 22.667], [6.432, 4.981, 19.053], [6.483, 6.411, 20.499], [-0.886, 9.097, 19.408], [1.137, 7.563, 16.366], [1.02, 2.209, 20.036], [4.81, 5.761, 18.129], [-0.318, 7.009, 15.192], [0.969, 2.43, 22.182], [0.971, 10.402, 22.381], [-0.71, 5.194, 18.868], [1.052, 1.26, 18.242], [2.486, 4.288, 16.958], [-0.78, 1.016, 22.668], [4.474, 2.426, 22.182], [2.94, 10.42, 17.618], [0.968, 7.681, 22.184], [2.643, 9.414, 19.253], [2.722, 6.265, 22.663], [3.701, 3.651, 19.073], [2.724, 7.631, 24.138], [-0.754, 1.417, 20.524], [7.971, 10.401, 22.376], [2.723, 4.824, 24.19], [6.615, 10.9, 15.859], [4.473, 10.399, 22.375], [4.575, 2.142, 20.076], [2.518, 6.371, 20.428], [8.212, 1.201, 18.277], [-0.778, 2.384, 24.142], [1.082, 9.495, 16.845], [8.002, 7.77, 19.964], [0.972, 3.678, 23.768], [3.197, 1.623, 16.02], [6.221, 10.075, 24.192], [-0.781, 10.076, 24.193], [0.523, 6.67, 18.112], [2.806, 7.123, 17.461], [2.776, 5.481, 18.679], [0.971, 8.929, 23.769], [2.723, 10.073, 24.192], [-0.778, 4.826, 24.195], [-0.963, 4.4, 17.01], [6.222, 2.384, 24.141], [8.373, 3.944, 19.469], [2.721, 2.382, 24.137], [0.972, 5.151, 22.379], [7.972, 2.43, 22.185], [4.473, 8.927, 23.765], [7.971, 8.928, 23.765], [6.113, 3.477, 20.3], [4.722, 4.737, 15.478], [4.459, 6.84, 16.16], [4.731, 11.095, 14.742], [9.473, 0.412, 14.285], [0.72, 3.007, 16.553], [7.954, 7.119, 10.454], [2.549, 7.025, 14.888], [1.067, 8.067, 19.983], [8.405, 6.231, 16.034], [8.017, 6.346, 18.344], [4.378, 9.426, 16.5], [8.65, 9.126, 16.804], [4.659, 8.707, 20.06], [-0.548, 7.757, 12.459], [4.326, 1.277, 18.26], [5.827, 4.844, 13.068], [-0.794, 1.353, 16.124], [6.216, 0.971, 20.541], [-0.823, 6.515, 20.492], [6.344, 6.924, 12.639], [7.638, 2.349, 16.288], [0.657, 3.793, 14.628], [7.385, 4.338, 11.726]]}, "run_times": ["melt and quench of 2 cells with the learned potential PET-MAD, 64 runs (168 atoms): 2,908 to 5,626 s each on 4 vCPUs (AMD EPYC, Intel Xeon).", "r²SCAN relaxation, 120 runs (168 atoms): 112 to 866 s each on 16 vCPUs (AMD EPYC, Intel Xeon).", "HSE06 single point, 4 runs (168 atoms): 666 to 1,757 s each on 16 vCPUs (AMD EPYC, Intel Xeon)."]}